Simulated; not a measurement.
{"material": "amorphous SiO₂/largely crystalline HfO₂ with an oxide layer of 75% Sm and 25% Ga", "family": "dipole layers between amorphous silica and largely crystalline hafnia", "design": {"dopant": "Sm", "codopant": "Ga", "share": 25}, "added_cations_1e14_per_cm2": {"Ga": 1.81, "Sm": 5.44}, "method": "Learned potentials made this structure. NEP89 quenched the two films, and PET-MAD relaxed them, and then, with every mass set to 25 u, melted the middle of the stack at 5000 K, held it at 3200 K for 4.5 ps, cooled it to 1400 K in 9 ps and then to 100 K, and relaxed it. r²SCAN in our DFT code at 500 eV (PAW, Γ point, dipole correction) then relaxed it for up to 12 steps, towards 0.12 eV/Å. Atoms tagged 0 stayed where the potentials put them, and those tagged 2 moved as one body. The undoped stacks' and crystalline oxides' values were calculated beforehand in our DFT code, with the same PAW files. A threshold shift is the vacuum step of a blank, which is the same stack with a layer of HfO₂, less this stack's. The learned potential is poor for open 4f shells, so it melted Y in place of Sm, and only the DFT relaxation tells the two apart. There Sm is trivalent, with its 4f electrons held in the core, so their levels are left out of the gap.", "check_against_measurements": "This method missed its check: for six elements, differences between mean shifts were 0.32 V off, where 0.25 was allowed and predicting no change gives 0.44. That supports a large change's direction, and not its size. The other quantities are unchecked. No measured shift was compared for Ga. No measured shift was compared for Sm.", "limits": "There is no silicon channel, gate metal or fixed charge, and the layer was put at the interface by hand. The potentials have no explicit long-range electrostatics. PET-MAD's energies favour large dipoles more than r²SCAN's do, so it probably exaggerates differences between layers. The slab's free faces can set its gap. The melt's height is fixed by an assumed volume for each oxide, which the added thickness mostly repeats.", "note": "This is one small glass. Its step scatters from glass to glass by 0.6 to 1.2 V, depending on the layer, so only the mean of many is a prediction. A state's shares are as our DFT code divides it among the atoms, and another division would give other shares.", "caution": "Some of these results are doubtful; see the notes after them.", "zero_of_the_shifts": "The blank only adds HfO₂ to HfO₂, which should shift nothing, yet its vacuum step lies 0.26 ± 0.05 V from that of the stack with no layer, for an unknown cause. So the zero of these shifts is unsure by about that much, and those from the blank were mostly more negative than the measured ones.", "threshold_shift_of_all_cells_V": {"mean": -0.354, "standard_error": 0.072, "cells": 126, "mean_from_the_stack_with_no_layer": -0.102}, "r2SCAN": {"vacuum_step_hafnia_less_silica_eV": -1.625, "slab_gap_eV": 3.585, "highest_filled_state_shares": {"O": 0.94, "Si": 0.01, "Hf": 0.01, "Ga": 0.02, "Sm": 0.02}, "lowest_empty_state_shares": {"O": 0.4, "Si": 0.0, "Hf": 0.59, "Ga": 0.0, "Sm": 0.01}, "threshold_shift_V": 0.274, "largest_force_left_eV_per_angstrom": 0.058, "dopants": {"Ga": {"effective_coordination_number": 3.98, "oxygen_bond_angstrom": 1.855, "share_of_its_oxygens_on_Si": 0.14, "share_of_its_oxygens_on_Hf": 0.43}, "Sm": {"effective_coordination_number": 5.01, "oxygen_bond_angstrom": 2.337, "share_of_its_oxygens_on_Si": 0.31, "share_of_its_oxygens_on_Hf": 0.58}}, "Si_O_Si_bridges": 45, "oxygens_on_one_Si": 6, "O_O_bonds": 0}, "structure_from_the_learned_potentials": {"cell_angstrom": [10.5, 10.5, 29.0], "elements": "O O O O Si O O Si O Si O Si O O O O O Si Si O O Si Si Si O Si O O O Si O O O Si Si O O O Si O Si O O Si O Si O O Si O O O O O Si O O O O O O Si O Si Si O O O Si O O Si O O Hf O O O O O Hf O Hf Hf O O O Hf Hf O Hf Hf O O Hf Hf O O O O O O O O O Hf O O Hf Hf O O O O O O O Hf O O O Hf Hf Hf O Hf Hf O O O Hf O O O Hf O O O Hf O Hf O Hf O O Ga O O Sm O O O Ga Sm O Sm Sm Sm Sm O O O O O", "tags": "11101010110011101010101001111111010100000111000000000001100111001111000111221212221211212222211111112212122121221211212111211122221221122111212211111111111111111111", "positions_angstrom": [[0.435, 4.628, 10.273], [7.868, 8.094, 9.833], [9.621, 2.573, 12.028], [5.884, 2.443, 5.48], [0.42, 1.819, 11.453], [0.564, 1.267, 5.395], [6.873, 2.515, 11.711], [8.22, 1.629, 8.28], [8.971, 5.894, 8.933], [5.321, 6.852, 11.92], [4.979, 0.571, 7.246], [3.121, 4.092, 7.663], [6.278, 0.191, 12.67], [0.828, 9.35, 9.83], [2.601, 5.38, 11.553], [8.508, 2.124, 5.241], [8.835, 8.993, 12.273], [9.2, 8.319, 5.857], [1.679, 8.271, 8.972], [8.0, 7.351, 5.251], [5.685, 0.726, 9.999], [5.835, 0.018, 8.499], [8.294, 7.804, 11.393], [1.862, 1.843, 8.757], [3.276, 1.653, 5.611], [4.546, 7.828, 9.017], [8.484, 2.04, 9.781], [3.031, 4.894, 9.067], [9.472, 6.668, 11.368], [1.904, 5.418, 10.139], [8.338, 4.478, 11.02], [1.348, 6.806, 9.535], [7.012, 6.582, 7.528], [9.52, 5.419, 10.354], [3.934, 6.487, 6.15], [3.201, 8.62, 9.412], [9.583, 1.3, 7.477], [5.411, 6.386, 5.456], [4.66, 1.943, 6.43], [0.157, 7.94, 5.208], [6.974, 6.236, 5.927], [0.248, 0.304, 11.947], [3.158, 1.826, 9.725], [8.303, 2.872, 11.126], [1.915, 0.639, 7.666], [9.534, 1.0, 5.874], [1.792, 3.168, 7.795], [2.84, 7.321, 5.291], [8.152, 7.243, 8.489], [7.395, 0.229, 8.092], [2.162, 9.77, 5.405], [4.149, 7.168, 7.592], [7.429, 4.682, 5.609], [3.195, 5.057, 6.375], [1.643, 8.293, 5.788], [2.714, 10.422, 11.52], [5.074, 6.926, 10.272], [9.048, 9.944, 5.606], [7.467, 2.858, 7.522], [6.979, 7.114, 12.134], [4.428, 1.971, 12.007], [5.868, 1.228, 11.563], [4.41, 3.12, 7.519], [1.981, 0.748, 6.02], [3.069, 1.478, 11.31], [0.634, 1.801, 9.83], [5.643, 8.944, 8.641], [1.876, 2.394, 12.033], [7.337, 3.072, 5.914], [9.196, 7.953, 7.46], [1.437, 8.235, 7.385], [1.237, 9.632, 11.392], [6.894, 5.84, 15.854], [0.501, 8.833, 20.054], [2.199, 0.557, 23.364], [0.447, 6.956, 23.788], [6.202, 3.076, 17.883], [2.203, 9.804, 21.78], [7.953, 1.188, 16.52], [5.7, 9.811, 21.776], [9.198, 0.558, 23.362], [5.7, 7.284, 21.977], [9.088, 9.74, 19.653], [5.699, 0.561, 23.36], [7.248, 5.718, 19.385], [4.371, 7.809, 12.752], [5.699, 2.034, 21.97], [7.947, 1.956, 18.307], [7.45, 8.398, 22.26], [7.45, 4.515, 23.733], [5.699, 5.81, 23.365], [0.451, 3.143, 22.262], [3.951, 4.515, 23.737], [3.888, 3.701, 20.1], [0.527, 7.268, 18.4], [0.342, 3.293, 16.746], [5.781, 8.7, 17.863], [2.034, 9.109, 17.851], [4.735, 10.388, 15.553], [2.121, 6.011, 14.328], [0.449, 4.513, 23.733], [9.2, 7.279, 21.967], [7.535, 3.279, 20.109], [7.452, 6.958, 23.787], [7.434, 8.493, 20.098], [7.45, 3.148, 22.259], [2.199, 7.276, 21.974], [7.236, 0.462, 19.495], [3.948, 8.396, 22.264], [9.19, 4.787, 19.611], [7.45, 9.766, 23.735], [0.448, 9.763, 23.731], [0.387, 5.97, 19.973], [2.2, 2.026, 21.972], [4.076, 0.145, 18.77], [3.933, 8.557, 20.182], [3.947, 6.956, 23.792], [5.753, 4.347, 19.475], [9.201, 2.029, 21.972], [9.383, 6.113, 18.034], [2.489, 6.405, 18.693], [2.041, 4.628, 19.668], [3.949, 3.147, 22.262], [4.077, 9.336, 16.986], [4.897, 5.356, 17.862], [2.468, 9.74, 19.651], [2.199, 5.807, 23.365], [5.699, 4.562, 21.778], [3.949, 1.706, 23.788], [3.951, 9.765, 23.737], [5.803, 4.198, 16.221], [7.448, 1.708, 23.785], [9.197, 9.807, 21.777], [9.688, 0.794, 18.654], [5.752, 9.645, 19.652], [9.2, 4.556, 21.776], [0.449, 1.705, 23.791], [0.44, 3.45, 20.123], [3.032, 5.848, 16.757], [1.052, 6.551, 16.586], [9.199, 5.809, 23.359], [9.239, 3.495, 17.984], [0.45, 8.393, 22.259], [2.202, 4.555, 21.781], [0.651, 1.527, 16.198], [0.335, 6.008, 14.941], [1.965, 4.076, 17.644], [3.665, 7.642, 16.045], [9.921, 10.3, 16.376], [1.288, 8.341, 12.281], [5.346, 5.377, 12.682], [0.547, 8.97, 14.886], [9.505, 8.579, 13.935], [6.71, 0.467, 14.772], [3.969, 4.447, 15.491], [3.396, 4.503, 13.254], [7.469, 7.081, 17.679], [7.488, 5.298, 13.77], [2.598, 8.138, 13.939], [10.418, 4.242, 15.116], [8.296, 9.507, 15.021], [9.338, 8.657, 17.954], [6.677, 3.401, 14.644], [9.3, 6.706, 14.225]]}, "structure_after_r2SCAN": {"cell_angstrom": [10.5, 10.5, 29.0], "elements": "O O O O Si O O Si O Si O Si O O O O O Si Si O O Si Si Si O Si O O O Si O O O Si Si O O O Si O Si O O Si O Si O O Si O O O O O Si O O O O O O Si O Si Si O O O Si O O Si O O Hf O O O O O Hf O Hf Hf O O O Hf Hf O Hf Hf O O Hf Hf O O O O O O O O O Hf O O Hf Hf O O O O O O O Hf O O O Hf Hf Hf O Hf Hf O O O Hf O O O Hf O O O Hf O Hf O Hf O O Ga O O Sm O O O Ga Sm O Sm Sm Sm Sm O O O O O", "tags": "11101010110011101010101001111111010100000111000000000001100111001111000111221212221211212222211111112212122121221211212111211122221221122111212211111111111111111111", "positions_angstrom": [[0.438, 4.61, 10.254], [7.831, 8.072, 9.821], [9.65, 2.57, 12.028], [5.884, 2.443, 5.48], [0.431, 1.795, 11.448], [0.564, 1.267, 5.395], [6.931, 2.471, 11.759], [8.22, 1.629, 8.28], [8.962, 5.874, 8.908], [5.344, 6.663, 11.861], [4.979, 0.571, 7.246], [3.121, 4.092, 7.663], [6.191, 0.089, 12.56], [0.818, 9.38, 9.779], [2.56, 5.471, 11.545], [8.508, 2.124, 5.241], [8.736, 8.966, 12.215], [9.2, 8.319, 5.857], [1.665, 8.264, 8.966], [8.0, 7.351, 5.251], [5.69, 0.801, 9.955], [5.835, 0.018, 8.499], [8.248, 7.732, 11.37], [1.862, 1.843, 8.757], [3.276, 1.653, 5.611], [4.54, 7.801, 9.028], [8.502, 2.006, 9.783], [3.021, 4.892, 9.07], [9.485, 6.662, 11.32], [1.883, 5.441, 10.121], [8.356, 4.445, 10.996], [1.286, 6.795, 9.485], [7.012, 6.582, 7.528], [9.527, 5.407, 10.323], [3.934, 6.487, 6.15], [3.184, 8.56, 9.448], [9.583, 1.3, 7.477], [5.411, 6.386, 5.456], [4.66, 1.943, 6.43], [0.157, 7.94, 5.208], [6.974, 6.236, 5.927], [0.245, 0.284, 11.934], [3.166, 1.822, 9.711], [8.337, 2.846, 11.113], [1.915, 0.639, 7.666], [9.534, 1.0, 5.874], [1.792, 3.168, 7.795], [2.84, 7.321, 5.291], [8.152, 7.243, 8.489], [7.395, 0.229, 8.092], [2.162, 9.77, 5.405], [4.149, 7.168, 7.592], [7.429, 4.682, 5.609], [3.195, 5.057, 6.375], [1.643, 8.293, 5.788], [2.708, 10.388, 11.492], [5.077, 6.841, 10.226], [9.048, 9.944, 5.606], [7.467, 2.858, 7.522], [6.981, 6.944, 12.072], [4.433, 1.963, 11.975], [5.882, 1.222, 11.529], [4.41, 3.12, 7.519], [1.981, 0.748, 6.02], [3.086, 1.427, 11.276], [0.643, 1.804, 9.833], [5.608, 8.958, 8.689], [1.904, 2.359, 12.02], [7.337, 3.072, 5.914], [9.196, 7.953, 7.46], [1.437, 8.235, 7.385], [1.215, 9.612, 11.349], [6.667, 5.453, 15.76], [0.135, 8.558, 19.982], [1.812, 0.314, 23.264], [0.06, 6.712, 23.688], [5.857, 2.766, 17.828], [1.816, 9.561, 21.68], [7.647, 0.933, 16.519], [5.313, 9.568, 21.676], [8.811, 0.315, 23.262], [5.312, 7.041, 21.877], [8.707, 9.45, 19.57], [5.312, 0.318, 23.261], [6.899, 5.43, 19.316], [4.42, 7.585, 12.76], [5.312, 1.791, 21.871], [7.642, 1.693, 18.286], [7.063, 8.155, 22.16], [7.063, 4.272, 23.633], [5.312, 5.567, 23.265], [0.064, 2.9, 22.162], [3.564, 4.272, 23.637], [3.511, 3.423, 19.994], [0.184, 6.992, 18.32], [-0.122, 3.235, 16.542], [5.419, 8.582, 17.731], [1.617, 8.885, 17.775], [4.169, 10.002, 15.337], [1.903, 5.744, 14.327], [0.062, 4.27, 23.634], [8.813, 7.036, 21.868], [7.18, 3.012, 20.028], [7.065, 6.715, 23.687], [7.015, 8.237, 19.993], [7.063, 2.904, 22.16], [1.812, 7.033, 21.874], [6.876, 0.205, 19.432], [3.561, 8.153, 22.164], [8.831, 4.536, 19.527], [7.063, 9.522, 23.635], [0.061, 9.52, 23.631], [0.033, 5.7, 19.895], [1.812, 1.783, 21.873], [3.667, -0.06, 18.691], [3.531, 8.35, 20.077], [3.56, 6.713, 23.692], [5.391, 4.068, 19.377], [8.814, 1.786, 21.873], [9.055, 5.827, 17.939], [2.138, 6.111, 18.602], [1.667, 4.341, 19.556], [3.562, 2.904, 22.162], [3.649, 9.098, 16.922], [4.587, 5.08, 17.771], [2.063, 9.551, 19.574], [1.812, 5.564, 23.266], [5.312, 4.319, 21.678], [3.562, 1.463, 23.688], [3.564, 9.522, 23.637], [5.516, 3.874, 16.149], [7.061, 1.465, 23.686], [8.81, 9.564, 21.677], [9.373, 0.529, 18.658], [5.361, 9.435, 19.552], [8.813, 4.313, 21.676], [0.062, 1.462, 23.692], [0.067, 3.174, 20.035], [2.698, 5.539, 16.649], [0.712, 6.28, 16.499], [8.812, 5.566, 23.26], [8.894, 3.246, 17.897], [0.063, 8.15, 22.159], [1.815, 4.312, 21.681], [0.255, 1.497, 16.001], [0.087, 5.875, 14.787], [1.543, 3.832, 17.504], [3.381, 7.342, 16.089], [9.697, 10.095, 16.343], [1.256, 8.288, 12.17], [5.35, 5.141, 12.512], [0.347, 8.775, 14.805], [9.276, 8.469, 13.887], [6.329, 0.27, 14.757], [3.706, 4.173, 15.409], [3.352, 4.241, 13.119], [7.08, 6.846, 17.579], [7.498, 4.917, 13.731], [2.555, 7.979, 13.876], [9.77, 4.191, 14.917], [8.024, 9.306, 14.974], [8.991, 8.377, 17.894], [6.317, 2.904, 14.654], [9.071, 6.612, 14.102]]}, "notes_on_the_results": {"known_limit": "Where our DFT code holds a lanthanide's 4f shell in the core, it uses pslibrary's PAW files with an added f projector. That projector was set by agreement with VASP, so a repeat in VASP isn't wholly independent. "}, "run_times": ["melt and quench of 2 cells with the learned potential PET-MAD, 64 runs (164 atoms): 3,313 to 5,301 s each on 4 vCPUs (AMD EPYC, Intel Xeon).", "r²SCAN relaxation in our DFT code, 128 runs (164 atoms): 157 to 1,051 s each on 16 vCPUs (AMD EPYC, Intel Xeon).", "HSE06 single point in our DFT code, 4 runs (164 atoms): 526 to 1,251 s each on 16 vCPUs (AMD EPYC, Intel Xeon)."]}